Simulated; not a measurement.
{"formula": "Ta5Si3", "space_group": "I4/mcm", "property": "core-level binding energy in X-ray photoemission", "of": {"line": "Ta 4f7/2"}, "method": {"name": "HSE06 without the valence electrons' spin–orbit coupling, with a core electron lifted to the Fermi level on one atom in a supercell of 48 atoms, and the valence electrons relaxed (ΔSCF)", "program": "dft", "known_error": "In our tests without moments, this calculation in HSE06 put 15 measured lines of elements past Ti too low by 0.4 to 2.8 eV, so only differences between one element's crystals should be set against measurements."}, "notes": ["By the DFT code's own estimate, its PAW data for the atom with the hole could move these energies by up to 0.25 eV.", "The sites of Ta are numbered as the structure lists them, and a value without a site is the mean over its atoms.", "The energies are the calculation's own, with no measured line to set their scale. In the supercell, the DFT code's search for a lower state of the electrons was off. Satellites, vibrations and surfaces are left out.", "The remaining notes are on the crystal's structure and ground state.", "A real form can lie above another if it is made at high pressure or temperature. DFT can also misrank two forms, as r²SCAN puts rutile above anatase, and hcp Co above bcc."], "caution": "The crystal's structure or ground state is in some doubt; see the notes after the results.", "values": {"binding_energy_from_the_fermi_level_eV": 22.13, "binding_energy_from_the_fermi_level_by_site_eV": {"Ta1": 21.84, "Ta2": 22.2}, "counted_from": "the Fermi level"}, "structure": {"cell": {"a": 9.957, "c": 5.094}, "sites": [["Ta", "4b", 0, 0.5, 0.25], ["Ta", "16k", 0.0751, 0.2198, 0], ["Si", "4a", 0, 0, 0.25], ["Si", "8h", 0.1653, 0.6653, 0]], "relaxed_in": "r²SCAN", "starting_structure": "a measured one from the Crystallography Open Database"}, "ground_state": {"method": "r²SCAN", "program": "dft", "energy_above_hull_meV_per_atom": 53, "magnetic_order": "none"}, "notes_on_the_results": {"notes": ["The same calculation in plain r²SCAN gives a mean of 22.77 eV. Part of that difference is the core's own, and alike in all of the element's crystals.", "The remaining notes are on the crystal's structure and ground state.", "The crystal lies 53 meV per atom above another structure of this formula, a measured one (COD 1528331) in space group I4/mcm too but with its atoms arranged differently.", "Spin–orbit coupling takes the ground state's density of states at the Fermi level from 0.42 to 0.33 per eV per atom."]}, "run_times": {"this_property": ["HSE06 single point (16 atoms, 96 k-points): 2.2 min on 16 vCPUs (AMD EPYC).", "HSE06 ΔSCF core-level binding energy from a ground state and a spin-polarised core-hole run, 2 runs (48 atoms, 32 k-points): 24 to 29 min each on 32 vCPUs (AMD EPYC).", "r²SCAN single point (16 atoms, 96 k-points): 11 s on 4 vCPUs (AMD EPYC).", "r²SCAN ΔSCF core-level binding energy from a ground state and a spin-polarised core-hole run, 2 runs (48 atoms, 32 k-points): 2.1 to 2.8 min each on 16 vCPUs (AMD EPYC).", "Together these used 30 vCPU-hours."]}}